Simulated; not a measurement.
{"formula": "Mn3NiPt4", "space_group": "I4/mmm", "property": "electric field gradients and quadrupole couplings", "method": {"name": "r²SCAN", "program": "our DFT code", "known_error": "These runs use our DFT code's usual PAW data, as the ground state did."}, "notes": ["The gradients are for atoms at rest. Vzz is the tensor's principal value of largest size. A coupling is the size of eQVzz/h, for the isotope's tabulated quadrupole moment Q (Stone, IAEA, INDC(NDS)-0833, 2021). A site's number counts its element's sites in the structure's order.", "Spin–orbit coupling is left out, which can move the gradients at and beside Pt. In our tests it moved some heavy elements' by next to nothing, and Bi's in Bi₂Se₃ by over half.", "We haven't compared a gradient at Pt with measurement, so the known error doesn't cover it.", "The gradients are those of the magnetic state, whose order, uneven filling of the orbitals or slight distortion can give a site a gradient or an asymmetry that the structure's symmetry forbids. Where it makes a site's atoms differ, the largest is given. An NQR line leaves out the hyperfine field of that order, which would split it.", "The remaining notes are on the crystal's structure and ground state.", "r²SCAN can give a metal moments that are too large, or that the real one lacks, and can choose the wrong order.", "r²SCAN's large moments on Mn made several metals' volumes over 5% too large in our tests."], "caution": "Some of these results are doubtful; see the notes after them.", "values": {"sites": {"Mn1": {"Vzz_1e21_V_per_m2": -1.29, "asymmetry": 0.0, "isotope": "55Mn", "quadrupole_coupling_size_MHz": 10.3, "highest_NQR_line_MHz": 3.1}, "Mn2": {"Vzz_1e21_V_per_m2": -2.35, "asymmetry": 0.0, "isotope": "55Mn", "quadrupole_coupling_size_MHz": 18.8, "highest_NQR_line_MHz": 5.63}, "Ni": {"Vzz_1e21_V_per_m2": 7.94, "asymmetry": 0.0, "isotope": "61Ni", "quadrupole_coupling_size_MHz": 31.1, "highest_NQR_line_MHz": 15.6}, "Pt": {"Vzz_1e21_V_per_m2": 8.81, "asymmetry": 0.28, "Vzz_axis": "along c"}}}, "structure": {"cell": {"a": 3.935, "c": 14.744}, "sites": [["Mn", "2a", 0, 0, 0], ["Mn", "4e", 0, 0, 0.2506], ["Ni", "2b", 0, 0, 0.5], ["Pt", "8g", 0, 0.5, 0.1234]], "relaxed_in": "r²SCAN", "starting_structure": "a calculated one from the Alexandria database"}, "ground_state": {"method": "r²SCAN", "program": "our DFT code", "energy_above_hull_meV_per_atom": 0, "magnetic_order": "antiferromagnetic"}, "notes_on_the_results": {"notes": ["By Löwdin's projections in our DFT code, Pt's d orbitals hold 9.10 electrons, and dxy + dx²−y² − (dxz + dyz)/2 − dz² is −0.07, with z along the axis of Vzz. These counts move charge from anions to cations, so they compare only between sites with like neighbours, and to about 0.03 electron. A positive imbalance makes Vzz more positive, but uneven p orbitals, which aren't counted, often outweigh it.", "The gradient at Pt is what is left of large parts that cancel.", "The gradient at Ni is less sure than the known error says. In our repeats of gradients over 0.3 × 10²¹ V/m² that passed our other checks, our DFT code's and VASP's sizes differed by over a quarter at 17 of 48 sites of Ni, against 4% of the sites of most other elements.", "At Mn1, Mn2 and Ni, a coarser mesh of k-points may change the gradient by up to a quarter, or by 0.04 × 10²¹ V/m² where it is small."]}, "run_times": {"this_property": ["Our DFT code, r²SCAN single point with electric field gradients (16 atoms, 768 k-points, spin-polarised): 72 s on 16 vCPUs (Intel Xeon).", "Our DFT code, r²SCAN single point with electric field gradients on a coarser k-mesh as a check (16 atoms, 392 k-points, spin-polarised): 87 s on 4 vCPUs (Intel Xeon).", "Our DFT code, r²SCAN single point (16 atoms, 392 k-points, spin-polarised): 53 s on 16 vCPUs (Intel Xeon).", "Together these used 39 vCPU-minutes."]}}